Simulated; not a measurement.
{"film": "amorphous InGaZnO₄ (cooled at 270 K/ps)", "defect": "one added H", "method": "Plane-wave PAW DFT in VASP 6.6.1, with the potentials In_d, Ga_d_GW, Zn, O and H, at 450 eV, in a periodic amorphous cell of about 72 metal atoms, made self-consistent at the one k-point (¼, ¼, ¼). Each run begins with a rough one in PBEsol, which in a charged cell gives a BRMIX warning, as it starts from neutral atoms. Every run is a single point at a structure that r²SCAN relaxed in our DFT code, in a cell that a learned potential had quenched. A defect's structure is a minimum from a search about one site. It needn't be the lowest there, nor its charge the stable one. The cell has one defect for about 100 O, and a uniform background cancels any charge. Its O are matched to the perfect film's by the least movement, which also names any vacant site, and a distance from the defect is from the nearest of that site and its H. r²SCAN and LAK are meta-GGAs, and HSE06 is a screened hybrid. A shift is a core electron's binding energy, as XPS sees it, less its element's mean in the perfect cell. An initial-state shift has no hole, and is that of the depth of r²SCAN's 1s level, for the metals too. A shift with the hole comes from the cost in total energy of taking an electron from one atom's O 1s, In 3d, Ga 2p or Zn 2p shell and out of the cell, while the valence electrons relax, without spin, and the atoms and the other core electrons are held. That cost less the 1s level's depth is set against its mean over eight O, or two atoms of that metal, drawn at random from the perfect cell, and the difference is added to the initial-state shift. A defect's cell is aligned with the perfect one on the levels of the half of the atoms that lie furthest from the defect. The atoms described are any hydroxyl's O, the nearest metal to any H on metal and, where electrons are trapped, the nearby metal or pair of metals whose spheres gain most s electrons in r²SCAN. Beside an H, those must also match the metals that hold the electrons in our DFT code. If that leaves no O or no metal, the most changed one is added, which is that within 4 Å whose 1s level the defect moves most, up or down. In, Ga and Zn count as bonded to O within 2.65, 2.35 and 2.5 Å, and to H within 2.45, 2.2 and 2.25, and H to O within 1.3.", "film's_making": "The film is modelled by 8 cubic, periodic and stoichiometric cells of 168 atoms, with no surface and no hydrogen of their own. A learned potential cooled each from a melt, at 270 K/ps from 1,900 to 700 K, at no pressure. r²SCAN relaxed the cells to zero pressure, though a cube keeps a shear stress of about 1 GPa, and aged them: it put a vacancy (neutral, and +2) or a proton at each O, or a hydride beside each metal atom, relaxed, undid that and relaxed again, and kept any form that was over 0.04 eV lower with no O–O or metal–metal bond. A wider search can still find lower ones. A sputtered or ALD film isn't made so, and its structure may differ.", "known_errors": "An initial-state shift can have the wrong sign beside a defect: in our first 450 or so defects, r²SCAN's hole added 0.4 to 1.0 eV at a hydroxyl, and took 0.3 to 1.0 eV from a metal with trapped electrons, 0.2 ± 0.1 from a hydride's metal and 0.1 ± 0.2 from an O beside a vacancy. Beside a charged defect that was alone, with no free carriers, the shifts would be roughly 0.2 eV higher for each positive charge and lower for each negative one, which can be 100% of them, and that isn't added. The few drawn atoms leave the zero of the shifts with a hole unsure by about 0.04 eV, or 8% of a shift of 0.5 eV. In five defects' cells, a cutoff of 600 eV or four k-points moved r²SCAN's shifts by at most 0.01 eV, or 2% of their mean size. Between gases, such shifts were within about 5% of those of PySCF with all electrons, though each metal had only two or three gases. No larger cell was tried, and no second code has repeated a film.", "lab_check": "Against hydroxyls' measured O 1s shifts in eight crystalline hydroxides and oxyhydroxides, r²SCAN's were 14% (0.16 eV) off on average, mostly too small, which passes our bar of 25%. LAK's and HSE06's were 12% off. In amorphous InGaZnO₄, ZnGa₂O₄ and ZnAl₂O₄, seven separations of O 1s from a metal's line, less the same in that metal's own oxide, were 92% (0.23 eV) off in r²SCAN, which misses that bar, though the sources themselves scatter by 0.1 to 0.3 eV. The shifts of metal–metal bonds in GaSe and InSe had the right sign and were 33% too small, but are too few for a test. No shift at a vacancy or a hydride was checked.", "series": "XPS shifts: added H atoms in amorphous InGaZnO₄ (cooled at 270 K/ps)", "cell": {"name": "cell 1, site 118", "atoms_with_no_defect": "In24 Ga24 Zn24 O96", "side_Å": 13.06, "film's_density_g/cm³": 5.75}, "charge": "+1", "hydrogen_is": "a hydroxyl", "atoms_within_4_Å_of_the_defect_or_described_below,_by_their_numbers_in_this_cell,_xyz_in_Å": "H 168: 0.00 0.00 0.00; O 132: 0.43 0.73 -0.49; O 163: -1.60 -0.47 1.14; Zn 60: -1.13 -2.23 0.53; O 126: 0.86 -2.49 -0.09; Ga 39: 2.31 0.59 -1.22; In 13: -0.09 2.66 0.48; Zn 49: -0.36 1.50 -2.23; Zn 57: -2.81 0.02 -0.42; O 118: 2.97 0.14 0.41; O 130: 1.58 -0.90 2.40; O 133: -0.42 1.82 2.37; O 144: -2.19 0.82 -1.99; Ga 28: -1.59 0.46 2.72; O 85: 1.97 -0.71 -2.51; In 17: 2.24 1.15 2.13; In 9: 2.72 -1.98 0.89; O 142: -0.88 3.17 -1.29; O 122: 1.99 2.86 0.78; O 98: -2.90 -1.99 -0.63; O 160: 1.89 1.95 -2.39; In 21: 1.52 -2.82 -2.14", "atoms": [{"line": "O 1s of atom 132", "is": "a hydroxyl's O", "neighbours_(and_how_many_O_each_metal_has)": "Ga at 2.02 Å (5 O), Zn at 2.07 Å (5 O), In at 2.23 Å (5 O); H at 0.974 Å", "from_the_defect_Å": 0.97, "in_the_perfect_film": "Ga at 1.83 Å (4 O), Zn at 1.93 Å (4 O), In at 2.10 Å (5 O)", "moved_from_there_Å": 0.2, "initial-state_shift_in_r²SCAN_eV": 0.94, "of_which_the_change_from_the_perfect_film_eV": 1.21, "shift_with_the_hole_eV": {"r²SCAN": 1.65, "LAK": 1.77, "HSE06": 1.64}}, {"line": "Ga 2p of atom 39", "is": "the most changed metal within 4 Å", "neighbours": "O at 1.82, 1.84, 1.86, 2.02 and 2.24 Å; nearest metal Zn at 2.99 Å", "from_the_defect_Å": 2.67, "in_the_perfect_film": "O at 1.83, 1.83, 1.86 and 1.86 Å; nearest metal Zn at 2.89 Å", "moved_from_there_Å": 0.35, "initial-state_shift_in_r²SCAN_eV": 0.3, "of_which_the_change_from_the_perfect_film_eV": 0.44, "shift_with_the_hole_eV": {"r²SCAN": 0.3, "LAK": 0.37, "HSE06": 0.28}}], "other_atoms_within_4_Å": {"columns": "the atom (and its neighbours), its distance from the defect in Å, its initial-state shift in r²SCAN, and the change in that from the perfect film, in eV", "rows": ["O 163 (GaZn2) 2.02 0.12 0.28", "Zn 60 (4 O) 2.55 0.33 0.20", "O 126 (In2GaZn) 2.64 -0.06 0.02", "In 13 (5 O) 2.70 0.18 0.24", "Zn 49 (5 O, was 4 O) 2.71 -0.41 -0.17", "Zn 57 (4 O) 2.84 -0.40 0.01", "O 118 (In2GaZn) 3.00 0.25 0.00", "O 130 (In2Ga) 3.01 -0.01 -0.05", "O 133 (InGa2) 3.02 0.56 0.15", "O 144 (GaZn2) 3.07 -0.49 -0.08", "Ga 28 (4 O) 3.18 0.05 0.18", "O 85 (In3Ga) 3.27 0.04 0.09", "In 17 (5 O) 3.29 -0.05 -0.01", "In 9 (6 O) 3.48 0.13 0.04", "O 142 (InZn2, was InZn3) 3.53 -0.22 -0.26", "O 122 (In3) 3.57 -0.42 -0.03", "O 98 (GaZn3) 3.58 0.28 0.17", "O 160 (InGa2Zn, was InGa2) 3.62 0.28 0.18", "In 21 (6 O) 3.85 0.10 0.04"]}, "initial-state_shifts_in_r²SCAN_of_the_cell's_95_O_other_than_a_hydroxyl's": {"mean_change_from_the_perfect_film_of_the_11_within_4_Å_eV": 0.04, "greatest_eV": {"here": 0.8, "at_the_same_sites_in_the_perfect_film": 0.83}, "number_over_+0.8_eV": {"here": 0, "at_the_same_sites_in_the_perfect_film": 1}}, "rough_addition_to_the_shifts_beside_the_defect_if_it_were_alone,_with_no_background_or_free_carriers,_as_a_point_charge_in_the_film's_calculated_static_permittivity_eV": 0.21, "mean_seconds_for_one_hole_on_16_vCPUs,_with_the_last_two_starting_from_r²SCAN's_orbitals": {"the start in PBEsol": 266, "r²SCAN": 463, "LAK": 487, "HSE06": 2772}, "run_times": ["r²SCAN ground state, with core levels and field gradients, in VASP, 2 runs (168 to 169 atoms): 686 to 793 s each on 16 vCPUs (AMD EPYC, Intel Xeon).", "single points with a core hole in r²SCAN, then LAK, then HSE06, in VASP, 2 runs (169 atoms): 3,486 to 4,494 s each on 16 vCPUs (AMD EPYC, Intel Xeon).", "LAK ground state, with core levels and field gradients, in VASP (169 atoms): 1,034 s on 16 vCPUs (AMD EPYC).", "HSE06 ground state, with core levels and field gradients, in VASP (169 atoms): 3,484 s on 16 vCPUs (Intel Xeon)."]}